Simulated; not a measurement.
{"formula": "LaInO", "space_group": "P4/nmm", "property": "surface energy and work function", "of": {"face": "(1 0 1)", "termination": "In, with O at 0.28 Å beneath it as cut"}, "method": {"name": "r²SCAN on a slab", "program": "dft"}, "notes": ["The cut breaks 10.3 La–In (3.78 Å), 5.1 In–In (3.17 Å), 5.1 La–La (3.76 Å) and 5.1 La–O (2.37 Å) bonds per nm², for the two new faces together.", "The slab is bare and stoichiometric. A learned potential (PET-OMat) chose its cut and starting positions, from which r²SCAN relaxed it."], "caution": "Some of these results are doubtful; see the notes after them.", "structure": {"origin_choice": 2, "cell": {"a": 4.089, "c": 8.576}, "sites": [["La", "2c", 0.25, 0.25, 0.1398], ["In", "2c", 0.25, 0.25, 0.5757], ["O", "2a", 0.75, 0.25, 0]], "relaxed_in": "r²SCAN", "starting_structure": "a calculated one from the Alexandria database", "slab": {"atoms": 24, "thickness_A": 14.8, "surface_cell": {"a": 4.09, "b": 9.5, "gamma": 90.0}}}, "values": {"surface_energy_J_per_m2": null, "work_function_eV": null}, "ground_state": {"method": "r²SCAN", "program": "dft", "energy_above_hull_meV_per_atom": 29, "magnetic_order": "none"}, "notes_on_the_results": {"notes": ["More than 3.5 Å below the face, neighbouring atoms move 0.5 Å against each other as the slab relaxes, so it may no longer be a piece of this crystal. So its figures are unreliable, and none is given as a value."], "on_the_method": {"known_error": "None applies, since it gives no value."}}, "run_times": {"this_property": ["The learned potential PET-OMat, first guess at the structure, which DFT may not use (6 atoms): 10 s on 4 vCPUs (AMD EPYC).", "The learned potential PET-OMat, screening and relaxations of candidate slabs, 3 runs (at most 112 atoms): from 38 s (1 face) to 2.7 min (12 faces) on 16 vCPUs, summing to 4.3 min.", "r²SCAN relaxation in a fixed cell, 4 runs (cell with vacuum): from 15 s (12 atoms, 81 k-points, 5 steps) to 1.8 min (48 atoms, 27 k-points, 8 steps) on 16 vCPUs (AMD EPYC), summing to 3.2 min.", "r²SCAN single point (24 atoms, 84 k-points, cell with vacuum): 4 s on one H100 GPU.", "r²SCAN single point, 4 runs: from 18 s (6 atoms, 1,568 k-points) to 54 s (12 atoms, 196 k-points, cell with vacuum) on 4 vCPUs, summing to 2.2 min.", "r²SCAN single point, 3 runs: from 20 s (12 atoms, 896 k-points) to 2.2 min (48 atoms, 56 k-points, cell with vacuum) on 16 vCPUs (AMD EPYC), summing to 3.2 min.", "Together these used 3.0 vCPU-hours and 4 s of an H100.", "These runs were for 4 cuts of its faces together."]}}